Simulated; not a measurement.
{"formula": "Cs2UO2(P2O7)", "space_group": "Pmmn", "property": "Bader charges", "method": {"name": "r²SCAN, with Bader's analysis of the density", "program": "our DFT code", "known_error": "In our tests on over 100 crystals, our DFT code's and VASP's mean charges of an element differed by 0.01 e in the median, and by about 0.3 e at most, in perchlorates, where our DFT code's match a calculation with all the electrons."}, "notes": ["Sites are numbered by element in the order of the structure's list, and are given only where an element's atoms differ by 0.05 e or more.", "A Bader charge is not an oxidation state: in a salt it's usually smaller, and in an alloy it also counts how the atoms share the space.", "Our own script averages the atoms' charges, and gives any maximum of the density on a bond between two like atoms of a non-metal or metalloid to those atoms.", "The values leave out spin–orbit coupling.", "The remaining notes are on the crystal's structure and ground state.", "Where empty 5f levels set the gap, that in r²SCAN can be far narrower than a hybrid functional's, and we haven't tested it against measurement.", "With spin–orbit coupling a gap in r²SCAN is usually too narrow, so it needn't be nearer the real one than the gap without."], "caution": "The crystal's structure or ground state is in some doubt; see the notes after the results.", "values": {"mean_charges_e": {"Cs": 0.92, "U": 3.1, "P": 3.86, "O": -1.41}, "charges_of_unlike_sites_e": {"O1": -1.62, "O2": -1.62, "O3": -1.56, "O4": -1.56, "O5": -0.95, "O6": -1.5, "O7": -1.5}, "mean_basin_volumes_Å3": {"Cs": 36.8, "U": 15.1, "P": 3.0, "O": 17.4}}, "structure": {"origin_choice": 2, "cell": {"a": 12.691, "b": 12.835, "c": 6.192}, "sites": [["Cs", "4e", 0.25, 0.0737, 0.4832], ["Cs", "4f", 0.5719, 0.25, 0.4926], ["U", "4c", 0, 0, 0], ["P", "4e", 0.25, 0.6328, 0.9938], ["P", "4f", 0.1313, 0.25, 0.9879], ["O", "2a", 0.25, 0.25, 0.0862], ["O", "2b", 0.25, 0.75, 0.0909], ["O", "4e", 0.25, 0.6331, 0.754], ["O", "4f", 0.1325, 0.25, 0.7483], ["O", "8g", 0.0453, 0.0118, 0.7274], ["O", "8g", 0.0811, 0.1535, 0.0942], ["O", "8g", 0.1515, 0.5849, 0.1004]], "relaxed_in": "r²SCAN", "starting_structure": "a calculated one from the Materials Project"}, "ground_state": {"method": "r²SCAN", "program": "our DFT code", "energy_above_hull_meV_per_atom": 0, "magnetic_order": "none"}, "notes_on_the_results": {"notes": ["The remaining notes are on the crystal's structure and ground state.", "The ground state's band edges weren't searched for again with spin–orbit coupling, so its gap with that may be too wide."]}, "run_times": {"this_property": ["Our DFT code, r²SCAN single point with Bader charges (56 atoms, 40 k-points): 62 s on 16 vCPUs (AMD EPYC)."]}}